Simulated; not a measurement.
{"formula": "Ca5Sn2As6", "space_group": "Pbam", "property": "relaxed structure and formation energy", "method": {"name": "r²SCAN+rVV10", "program": "dft", "known_error": "On compounds with a large volume per atom in our tests, it missed measured formation enthalpies by 0.06 eV per atom and volumes by 1.7% on average. Its competing phases and elements may have used any of our builds. Put on one zero, their energies agreed within 0.13 meV per atom in nine of ten, but about one magnetic run in fifty ended in another state."}, "notes": ["The values with spin–orbit coupling rest on a further run, with no atom moved. All the others leave it out.", "The hull is built from a list of measured and predicted phases of these elements, in the same method. Most of those were relaxed by a learned potential and then loosely by DFT, which in a few left the potential's cell as it was.", "A label such as Ca1 counts that element's sites, in the structure's order.", "Our list of phases has no other structure of this formula, so none was compared."], "caution": "Some of these results are doubtful; see the notes after them.", "structure": {"cell": {"a": 11.806, "b": 13.577, "c": 4.124}, "sites": [["Ca", "2a", 0, 0, 0], ["Ca", "4g", 0.1234, 0.2396, 0], ["Ca", "4g", 0.128, 0.5656, 0], ["Sn", "4h", 0.2141, 0.8927, 0.5], ["As", "4g", 0.1259, 0.7982, 0], ["As", "4h", 0.0674, 0.3877, 0.5], ["As", "4h", 0.1693, 0.0808, 0.5]], "relaxed_in": "r²SCAN+rVV10", "before_relaxation": {"source": "a calculated one from the Materials Project", "space_group": "Pbam", "cell": {"a": 12.049, "b": 13.474, "c": 4.153}, "sites": [["Ca", "2a", 0, 0, 0], ["Ca", "4g", 0.1231, 0.2434, 0], ["Ca", "4g", 0.1319, 0.566, 0], ["Sn", "4h", 0.2098, 0.8921, 0.5], ["As", "4g", 0.1241, 0.7969, 0], ["As", "4h", 0.0746, 0.3971, 0.5], ["As", "4h", 0.1657, 0.0822, 0.5]]}}, "values": {"formation_energy_eV_per_atom": -1.055, "energy_above_hull_meV_per_atom": 0, "cohesive_energy_eV_per_atom": 3.85, "band_gap_eV": 0.54, "gap_is_direct": false, "least_direct_gap_eV": 0.64, "density_g_per_cm3": 4.46, "volume_Å3_per_atom": 25.42, "magnetic_order": "none", "formation_energy_with_spin_orbit_eV_per_atom": -1.055, "band_gap_with_spin_orbit_eV": 0.53, "least_direct_gap_with_spin_orbit_eV": 0.58, "dimensions_of_bonding": 3, "is_polar": false, "nearest_neighbours_Å": {"Sn–As": 2.58, "Ca–As": 2.96}, "neighbours": {"Ca1": "6 As (4 at 3.07 and 2 at 3.12 Å) [CaAs₆ octahedron, angles 84 to 96°]", "Ca2": "6 As at 2.96 to 3.06 Å [CaAs₆ octahedron, angles 84 to 93°]", "Ca3": "7 As (3 at 3.16, 2 at 3.17 and 2 at 3.26 Å)", "Sn": "4 As (1 at 2.58, 1 at 2.61 and 2 at 2.64 Å) [SnAs₄ tetrahedron, angles 103 to 113°]", "As1": "2 Sn at 2.64 Å (103° apart) and 4 Ca at 2.99 to 3.16 Å", "As2 and As3": "1 Sn at 2.58 to 2.61 Å and 6 Ca at 2.96 to 3.26 Å"}, "shortest_distances_of_other_pairs_Å": {"Ca–Sn": 3.5, "Ca–Ca": 3.51}, "lowest_mixture_of_other_formulas": [{"formula": "CaAs", "space_group": "P-62m", "share_of_atoms": 0.615, "formation_energy_eV_per_atom": -1.292, "structure_is_from": "the Materials Project"}, {"formula": "CaSn2As2", "space_group": "R-3m", "share_of_atoms": 0.385, "formation_energy_eV_per_atom": -0.631, "structure_is_by_analogy": true}], "energy_above_that_mixture_meV_per_atom": -17}, "notes_on_the_results": {"notes": ["DFT reaches this structure both by itself and after a learned potential has taken the relaxation's first steps. No distortion of lower symmetry was looked for, except any that an order of spins or orbitals brings, so the crystal may be unstable against one.", "With a gap as narrow as this crystal's, r²SCAN+rVV10 can put the wrong valley lowest, as it does in Ge.", "Through its 6 As, Ca1 shares faces with 2 Ca, edges with 4 Ca and 4 Sn, and corners with 12 Ca (Ca–As–Ca 126 to 155°). Through its 6 As, Ca2 shares faces with 3 Ca, edges with 3 Ca and 2 Sn, and corners with 11 Ca (Ca–As–Ca 126 to 155°) and 4 Sn. Through its 7 As, Ca3 shares faces with 5 Ca, edges with 4 Ca and 2 Sn, and corners with 9 Ca and 4 Sn. Through its 4 As, Sn shares edges with 6 Ca, and corners with 8 Ca and 2 Sn (Sn–As–Sn 103°).", "The formation energy is relative to fcc Ca, grey Sn and grey As.", "No moments survive from a start with parallel spins.", "The band gap is indirect, from a point near k = (0, 0, 0.13) to Γ. At their nearest, the two edges' k-points lie 0.19 Å⁻¹ apart. The least direct gap lies at Γ. Here k is in the reciprocal axes of the conventional cell.", "At its size, the gap in r²SCAN+rVV10 is typically 20 to 40% too narrow, by our tests, and can be under half the real one."]}, "run_times": {"relaxation_and_ground_state": ["The learned potential PET-MAD, first guess at the structure, which DFT may not use (26 atoms): 15 s on 4 vCPUs (Intel Xeon).", "r²SCAN+rVV10 single point, 3 runs (26 atoms): from 16 s (20 k-points, spin-polarised) to 18 s (72 k-points) on 16 vCPUs (AMD EPYC), summing to 51 s.", "r²SCAN+rVV10 single point (26 atoms, 20 k-points): 23 s on 4 vCPUs (AMD EPYC).", "r²SCAN+rVV10 relaxation, 2 runs (26 atoms): 19 s (20 k-points, 6 steps) and 41 s (32 k-points, 9 steps) on 16 vCPUs (AMD EPYC).", "r²SCAN+rVV10 single point with band energies, 2 runs (26 atoms, 40 k-points): 20 s (bands at 21 k-points) and 32 s (bands at 75 k-points) on 16 vCPUs (AMD EPYC).", "r²SCAN+rVV10+SOC single point with band energies (26 atoms, 20 k-points, bands at 12 k-points): 38 s on 16 vCPUs (AMD EPYC).", "Together these used 56 vCPU-minutes."]}}